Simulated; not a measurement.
{"series": "added S (3/2 for each (1×1) cell), on bare fcc (100) faces of the class: metal", "what_changes": "the material, and with it the slab's cell and thickness", "about": "These values are gathered from the members' own records, and the series may have further members that aren't given here. A pair of members is compared in the methods that have both. The methods disagree on it if two put it in opposite orders, each by more than any stated margin, and it's otherwise too close to tell if one is within that margin. Signs are counted likewise. A percentage is null where the mean size is within the margin. Agreement between methods doesn't show that they're right.", "quantities": [{"quantity": "the mean energy of 1/2 S₂(g) → S(surface), in eV", "methods_and_checks": ["r²SCAN+rVV10, on the lowest structures that a search on learned potentials and DFT's relaxations found. A mean or a change counts from the starting surface. RPBE and rev-vdW-DF2 are single points on the r²SCAN+rVV10 structures and lattice, and of those only rev-vdW-DF2 has dispersion. The cell keeps the untreated lattice, so a modified layer can be strained. Energies have no zero-point, thermal or spin–orbit terms, and none is a barrier. Against measurements, r²SCAN+rVV10 overbound atoms on metals by a mean 12% of their bonds (28% for halogens), where RPBE erred by 5%, and its shifts of levels were off by 38%. Both missed our marks."], "members": [{"member": "bare Ag(100), at 18.1 per nm²", "note": "Back bonds broken in the cell: 125. Added atoms that lie beneath a neighbour: 16. Atoms other than H, N, O, S and halogens that lie over 1.2 Å from the starting places that they best match: 34 Ag (up to 4.5 Å; 32 lifted by over 1.5 Å, and at most 4.2). With so many moved, another matching of the atoms could give far fewer broken and new bonds. New bonds among the surface's own atoms: 13 Ag–Ag. Its own record lists a doubt.", "r²SCAN+rVV10": -1.12, "RPBE": -0.61, "rev-vdW-DF2": -0.97}, {"member": "bare Al(100), at 18.9 per nm²", "note": "Back bonds broken in the cell: 86. Added atoms that lie beneath a neighbour: 12. Atoms other than H, N, O, S and halogens that lie over 1.2 Å from the starting places that they best match: 14 Al (up to 4.3 Å; 14 lifted by over 1.5 Å, and at most 3.7). With so many moved, another matching of the atoms could give far fewer broken and new bonds.", "r²SCAN+rVV10": -2.7, "RPBE": -2.1, "rev-vdW-DF2": -2.6}, {"member": "bare Au(100), at 17.8 per nm²", "note": "Back bonds broken in the cell: 150. Added atoms that lie beneath a neighbour: 13. Atoms other than H, N, O, S and halogens that lie over 1.2 Å from the starting places that they best match: 31 Au (up to 7.1 Å; 24 lifted by over 1.5 Å, and at most 6.9). With so many moved, another matching of the atoms could give far fewer broken and new bonds. New bonds among the surface's own atoms: 14 Au–Au.", "r²SCAN+rVV10": -0.86, "RPBE": -0.59, "rev-vdW-DF2": -0.85}], "agreement": {"margin": 0.03, "all methods": {"on_each_member's_sign": {"agree": 3, "disagree": 0}, "on_each_pair's_order": {"agree": 2, "disagree": 0, "too_close_to_tell": 1}}, "RPBE against r²SCAN+rVV10": {"on_each_member's_sign": {"agree": 3, "disagree": 0}, "on_each_pair's_order": {"agree": 2, "disagree": 0, "too_close_to_tell": 1}, "mean_difference": 0.46, "mean_absolute_difference_as_percent_of_the_mean_size": 29.5, "mean_absolute_difference_in_changes_between_members_as_percent_of_their_mean_size": 17.9}, "rev-vdW-DF2 against r²SCAN+rVV10": {"on_each_member's_sign": {"agree": 3, "disagree": 0}, "on_each_pair's_order": {"agree": 3, "disagree": 0}, "mean_difference": 0.0867, "mean_absolute_difference_as_percent_of_the_mean_size": 5.6, "mean_absolute_difference_in_changes_between_members_as_percent_of_their_mean_size": 7.6}}}, {"quantity": "the change of the work function, in eV", "methods_and_checks": ["r²SCAN+rVV10, on the lowest structures that a search on learned potentials and DFT's relaxations found. A mean or a change counts from the starting surface. RPBE and rev-vdW-DF2 are single points on the r²SCAN+rVV10 structures and lattice, and of those only rev-vdW-DF2 has dispersion. The cell keeps the untreated lattice, so a modified layer can be strained. Energies have no zero-point, thermal or spin–orbit terms, and none is a barrier. Against measurements, r²SCAN+rVV10 overbound atoms on metals by a mean 12% of their bonds (28% for halogens), where RPBE erred by 5%, and its shifts of levels were off by 38%. Both missed our marks. A rebuilt layer's shift of levels depends on the structure that its search ended in, which all the methods share. In 76 such layers a second search moved it by a mean 22% (0.24 eV) in r²SCAN+rVV10, and by up to 2 eV, with a change of sign. It moved 78 plain overlayers' shifts by a mean 4%, and seven of those by 0.05 to 0.5 eV."], "members": [{"member": "bare Ag(100), at 18.1 per nm²", "note": "Its own record lists a doubt.", "r²SCAN+rVV10": 0.98, "RPBE": 0.87, "rev-vdW-DF2": 0.76}, {"member": "bare Al(100), at 18.9 per nm²", "r²SCAN+rVV10": 0.29, "RPBE": 0.3, "rev-vdW-DF2": 0.38}, {"member": "bare Au(100), at 17.8 per nm²", "r²SCAN+rVV10": 0.87, "RPBE": 0.8, "rev-vdW-DF2": 0.68}], "agreement": {"margin": 0.03, "all methods": {"on_each_member's_sign": {"agree": 3, "disagree": 0}, "on_each_pair's_order": {"agree": 3, "disagree": 0}}, "RPBE against r²SCAN+rVV10": {"on_each_member's_sign": {"agree": 3, "disagree": 0}, "on_each_pair's_order": {"agree": 3, "disagree": 0}, "mean_difference": -0.0567, "mean_absolute_difference_as_percent_of_the_mean_size": 8.9, "mean_absolute_difference_in_changes_between_members_as_percent_of_their_mean_size": 17.4}, "rev-vdW-DF2 against r²SCAN+rVV10": {"on_each_member's_sign": {"agree": 3, "disagree": 0}, "on_each_pair's_order": {"agree": 3, "disagree": 0}, "mean_difference": -0.107, "mean_absolute_difference_as_percent_of_the_mean_size": 23.4, "mean_absolute_difference_in_changes_between_members_as_percent_of_their_mean_size": 44.9}}}]}